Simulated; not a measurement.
{"formula": "Sr3In11", "space_group": "Immm", "property": "surface energy and work function", "of": {"face": "(0 1 1)", "terminations": ["In, with In at 0.13 Å and Sr at 0.26 Å beneath it as cut", "In, with In at 0.84 Å and Sr at 1.14 Å beneath it as cut"]}, "method": {"name": "r²SCAN on a slab", "program": "dft", "known_error": "In our r²SCAN tests, work functions were 0.2 eV too low on average and up to 0.7 (37 faces of 16 crystals), and five elements' mean surface energies within 21% of measurement; compounds' are untested."}, "notes": ["The surface stress is rough: in our test on one face of a metal, it went from 0.8 to 1.9 N/m with the mesh and the thickness.", "The cut breaks 17.9 Sr–In (3.58 to 3.93 Å) and 11.2 In–In (2.86 to 3.31 Å) bonds per nm², for the two new faces together.", "The slab's two sides differ, so its energy and stress are their means, and any pair of numbers is in the order of the terminations.", "The slab is bare and stoichiometric. A learned potential (PET-OMat) chose its cut and starting positions, from which r²SCAN relaxed it, with its middle held. A reconstruction may have been missed, and no other thickness was tried."], "structure": {"cell": {"a": 4.894, "b": 11.352, "c": 14.349}, "sites": [["Sr", "2a", 0, 0, 0], ["Sr", "4i", 0, 0, 0.3138], ["In", "2d", 0.5, 0, 0.5], ["In", "4h", 0, 0.2, 0.5], ["In", "8l", 0, 0.2755, 0.1476], ["In", "8l", 0, 0.374, 0.341]], "relaxed_in": "r²SCAN", "starting_structure": "a calculated one from the Materials Project", "slab": {"atoms": 28, "thickness_A": 17.8, "surface_cell": {"a": 4.89, "b": 9.47, "gamma": 75.0}}}, "values": {"mean_surface_energy_J_per_m2": 0.53, "work_function_eV": [3.59, 3.81], "mean_tensile_surface_stress_averaged_over_directions_N_per_m": 1.0, "outer_atoms_move_out_from_slab_middle_A": [{"In": 0.25}, {"In": -0.35}]}, "ground_state": {"method": "r²SCAN", "program": "dft", "energy_above_hull_meV_per_atom": 7, "magnetic_order": "none"}, "notes_on_the_results": {"notes": ["Another cut of this face gives 0.54 J/m².", "Another cut of this face gives 0.55 J/m², as the mean of its two sides."]}, "run_times": {"this_property": ["The learned potential PET-OMat, first guess at the structure, which DFT may not use (14 atoms): 8 s on 4 vCPUs (Intel Xeon).", "The learned potential PET-OMat, screening and relaxations of candidate slabs, 3 runs (at most 112 atoms): from 47 s (1 face) to 6.8 min (14 faces) on 16 vCPUs (AMD EPYC), summing to 8.7 min.", "r²SCAN relaxation in a fixed cell, 5 runs (cell with vacuum): from 85 s (28 atoms, 32 k-points, 5 steps) to 2.8 min (28 atoms, 32 k-points, 6 steps) on 16 vCPUs (AMD EPYC), summing to 11 min.", "r²SCAN single point, 9 runs: from 51 s (14 atoms, 576 k-points) to 2.3 min (28 atoms, 288 k-points) on 16 vCPUs (AMD EPYC), summing to 16 min.", "Together these used 9.7 vCPU-hours.", "These runs were for 5 cuts of its faces together."]}}